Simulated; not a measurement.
{"formula": "MgPtO3", "space_group": "R3c", "property": "second-order optical susceptibility", "method": {"name": "r²SCAN perturbation theory to third order, for the electrons at low frequency with the ions held", "program": "The DFT code, with our own scripts for the figures over directions", "known_error": "In our tests on 17 crystals with gaps over 1.5 eV in r²SCAN, a main entry was typically 15% from the one measured with infrared light and at worst 3 times it, in NaNO₂, and small entries were far rougher."}, "notes": ["The response has local fields but no excitons, and keeps r²SCAN's own gap, which is about 1.6 eV on its k-mesh, though a mesh can miss the band edges.", "d is half of χ⁽²⁾, in Voigt's notation with x along a and z along c. Symmetry, and Kleinman's at low frequency, gives the entries that aren't listed, and all change sign in the inverted crystal.", "A powder's d is Kurtz and Perry's root mean square over orientations, which ignores phase matching. The largest d is a size, without its sign.", "Miller's ratio is the powder's d over the cube of the mean linear susceptibility.", "The values leave out spin–orbit coupling.", "The remaining notes are on the crystal's structure and ground state.", "In our tests on compounds of Rh, Ir, Pd, Pt or Au with oxygen or a halogen, the gap in r²SCAN was typically 30 to 50% narrower than HSE06's, which may itself be too wide."], "structure": {"cell": {"a": 5.149, "c": 13.722}, "sites": [["Mg", "6a", 0, 0, 0], ["Pt", "6a", 0, 0, 0.2027], ["O", "18b", 0.0348, 0.3631, 0.273]], "relaxed_in": "r²SCAN", "starting_structure": "a calculated one from the Open Quantum Materials Database"}, "values": {"powder_d_pm_per_V": 19.4, "largest_d_with_pump_and_harmonic_polarised_alike_pm_per_V": 29.4, "light_polarised_for_that_d": "at θ = 67° from z and φ = −30° from x", "d_pm_per_V": {"d22": -19.4, "d31": -15.0, "d33": 10.3}, "refractive_indices_for_light_polarised": {"across c": 2.808, "along c": 2.942}, "miller_ratio_pm_per_V": 0.053}, "ground_state": {"method": "r²SCAN", "program": "dft", "energy_above_hull_meV_per_atom": 21, "magnetic_order": "none"}, "run_times": {"this_property": ["r²SCAN DFPT Raman tensors and χ⁽²⁾ with their ground state (10 atoms, 5×5×5 k-mesh, further k-points of its own for the field's response): 1.7 min on 16 vCPUs (Intel Xeon)."]}}